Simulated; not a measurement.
{"formula": "FeNi3Rh", "space_group": "Cmcm", "property": "Bader charges", "method": {"name": "r²SCAN, with Bader's analysis of the density", "program": "our DFT code", "known_error": "In our tests on over 100 crystals, our DFT code's and VASP's mean charges of an element differed by 0.01 e in the median, and by about 0.3 e at most, in perchlorates, where our DFT code's match a calculation with all the electrons."}, "notes": ["Sites are numbered by element in the order of the structure's list, and are given only where an element's atoms differ by 0.05 e or more.", "A Bader charge is not an oxidation state: in a salt it's usually smaller, and in an alloy it also counts how the atoms share the space.", "Our own script averages the atoms' charges, and gives any maximum of the density on a bond between two like atoms of a non-metal or metalloid to those atoms.", "Electrons between the atoms, as in an electride, count as an atom's unless the density has a maximum there.", "The remaining notes are on the crystal's structure and ground state.", "r²SCAN puts the magnetic metals Cr, Fe and Co too low in energy beside many of their compounds, so one that has been made can seem unstable, most of all where that element is among its competing phases.", "r²SCAN can give a metal moments that are too large, or that the real one lacks, and can choose the wrong order."], "caution": "The crystal's structure or ground state is in some doubt; see the notes after the results.", "structure": {"cell": {"a": 2.625, "b": 21.779, "c": 4.084}, "sites": [["Fe", "4c", 0, 0.13, 0.25], ["Ni", "4c", 0, 0.5338, 0.25], ["Ni", "4c", 0, 0.7352, 0.25], ["Ni", "4c", 0, 0.9389, 0.25], ["Rh", "4c", 0, 0.3357, 0.25]], "relaxed_in": "r²SCAN", "starting_structure": "a calculated one from the Alexandria database"}, "values": {"mean_charges_e": {"Fe": 0.54, "Ni": -0.02, "Rh": -0.48}, "charges_of_unlike_sites_e": {"Ni1": -0.11, "Ni2": 0.04, "Ni3": 0.0}, "mean_basin_volumes_Å3": {"Fe": 10.2, "Ni": 11.1, "Rh": 14.9}}, "ground_state": {"method": "r²SCAN", "program": "our DFT code", "energy_above_hull_meV_per_atom": 95, "magnetic_order": "ferromagnetic"}, "notes_on_the_results": {"notes": ["The remaining notes are on the crystal's structure and ground state.", "The ground state leaves out spin–orbit coupling, which is strong on Rh, and can change or remove the moments, and with them the order and any gap."]}, "run_times": {"this_property": ["Our DFT code, r²SCAN single point with Bader charges (10 atoms, 800 k-points, spin-polarised): 68 s on 16 vCPUs (Intel Xeon)."]}}